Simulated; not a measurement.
{"formula": "Sc3NiCu2", "space_group": "Cmmm", "property": "electric field gradients and quadrupole couplings", "method": {"name": "r²SCAN", "program": "our DFT code", "known_error": "In our tests on 74 crystals, 83 quadrupole couplings of various elements lay typically 10% from the measured ones, and within 25% four times in five, though small ones can be far off."}, "notes": ["The gradients are for atoms at rest. Vzz is the tensor's principal value of largest size. A coupling is the size of eQVzz/h, for the isotope's tabulated quadrupole moment Q (Stone, IAEA, INDC(NDS)-0833, 2021). A site's number counts its element's sites in the structure's order.", "The gradient at Ni is less sure than the known error says. In our repeats of gradients over 0.3 × 10²¹ V/m² that passed our other checks, our DFT code's and VASP's sizes differed by over a quarter at 17 of 48 sites of Ni and 12 of 44 of Ir, against 4% of all others."], "caution": "Some of these results are doubtful; see the notes after them.", "structure": {"cell": {"a": 4.545, "b": 13.559, "c": 3.212}, "sites": [["Sc", "2a", 0, 0, 0], ["Sc", "4i", 0, 0.3376, 0], ["Ni", "2c", 0.5, 0, 0.5], ["Cu", "4j", 0, 0.1661, 0.5]], "relaxed_in": "r²SCAN", "starting_structure": "a calculated one from the Alexandria database"}, "values": {"sites": {"Sc1": {"Vzz_1e21_V_per_m2": 0.89, "asymmetry": 0.35, "isotope": "45Sc", "quadrupole_coupling_size_MHz": 4.73, "highest_NQR_line_MHz": 1.0}, "Sc2": {"Vzz_1e21_V_per_m2": -0.37, "asymmetry": 0.82, "isotope": "45Sc", "quadrupole_coupling_size_MHz": 1.94, "highest_NQR_line_MHz": 0.386}, "Ni": {"Vzz_1e21_V_per_m2": -0.84, "asymmetry": 0.55, "isotope": "61Ni", "quadrupole_coupling_size_MHz": 3.3, "highest_NQR_line_MHz": 1.73}, "Cu": {"Vzz_1e21_V_per_m2": 0.18, "asymmetry": 0.68, "Vzz_axis": "along a", "isotope": "63Cu", "quadrupole_coupling_size_MHz": 0.959, "highest_NQR_line_MHz": 0.514}}}, "ground_state": {"method": "r²SCAN", "program": "our DFT code", "energy_above_hull_meV_per_atom": 1, "magnetic_order": "none"}, "notes_on_the_results": {"notes": ["At Cu, a coarser mesh of k-points changes the gradient by 17%.", "By Löwdin's projections, Cu's d orbitals hold 9.69 electrons, and dxy + dx²−y² − (dxz + dyz)/2 − dz² is 0.00, with z along the axis of Vzz. These counts move charge from anions to cations, so they compare only between sites with like neighbours, and to about 0.03 electron. A positive imbalance makes Vzz more positive, but uneven p orbitals, which aren't counted, often outweigh it.", "At Sc1, Sc2 and Ni, a coarser mesh of k-points may change the gradient by up to a quarter, or by 0.04 × 10²¹ V/m² where it is small.", "Where the asymmetry is near 1, Vzz's sign and axis say little."]}, "run_times": {"this_property": ["Our DFT code, r²SCAN single point with electric field gradients (6 atoms, 3,888 k-points): 22 s on 16 vCPUs (Intel Xeon).", "Our DFT code, r²SCAN single point with electric field gradients (6 atoms, 1,920 k-points): 47 s on 4 vCPUs (AMD EPYC).", "Our DFT code, r²SCAN single point (6 atoms, 864 k-points): 30 s on 4 vCPUs (AMD EPYC).", "Together these used 11 vCPU-minutes."]}}